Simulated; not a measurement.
{"what": "the Ge 2p XPS line, atom by atom", "series": ["the Ge 2p line in this stack, by the atom's bonds and depth, with typical atoms of the commonest and the most unlike bondings", "the Ge 2p line of a film, from that of the Ge beside it, by the film", "the Ge 2p line of Ge in each bonding at an interface, from that of the Ge there, by the stack"], "stack": "GeO₂ on Ge(001)", "model": "The clean cell has 193 atoms and is 11.4 × 11.4 Å in the plane. It repeats 18 Å of Ge and 11 Å of amorphous GeO₂, with no vacuum. In the plane the Ge has r²SCAN's lattice constant (a = 5.677 Å). The film is one small, fully bonded network of about 3.6 g/cm³, which stands in for the glass. The channel's atoms with one, two and three bonds to O number 4, 4 and 0 at interface 1, and 1, 4 and 3 at interface 2. The cell is one of 48 networks that were annealed by switching bonds under a model of springs, with six H atoms on chosen sorts of site. The learned potential PET-MAD relaxed the lowest, and r²SCAN chose among eight for a low energy, a clean gap, a small field in the channel and a usual density. The cell was aged until 47 anneals and pushes with PET-MAD proposed nothing that r²SCAN put 0.01 eV lower. r²SCAN then relaxed its atoms and its period. A real interface has many local structures, and this is only one.", "method": "XPS binding energies by ΔSCF in VASP 6.6.1, with plane waves to 420 eV and PAW potentials, in the screened hybrid HSE06, the meta-GGA r²SCAN and the GGA PBEsol, each self-consistent. A binding energy is the total energy with one core electron taken from one atom, less the ground state's, with the atoms held. The valence electrons relax about the hole. The hole is spherical and has no spin, and the other core electrons are frozen, so there are no multiplets, spin–orbit splittings, satellites or widths. The structures were relaxed beforehand in our DFT code's HSE06. The runs have the one k-point (¼, ¼, ¼). The electron leaves the cell, and the hole's periodic images are removed by this study's own solution of Komsa and Pasquarello's model, with the layers' calculated optical permittivities. That leaves a lone hole at its nearest interface, with the thick layer on each side going on for ever, and with any layer of under 8.5 Å between them as it is. No layer has free carriers. The PAW files are Ge_d_GW, H and O. VASP's warning from BRMIX comes once, as a charged cell's run starts from neutral atoms' densities, and is harmless there. Where mixing didn't settle, a run went on by direct minimisation, and any error from FEXCP is that first try's.", "known_errors": "Against measurements, this study's HSE06 values (r²SCAN's at metals) were off on average by 0.32 eV (28.4%) in 55 shifts of atoms at interfaces or defects (with the right sign in 50 of the 51 of 0.3 eV or more), 0.33 eV (12.1%) in 16 shifts between layers (with the right sign in 16 of the 16 of 0.3 eV or more) and 0.42 eV (42% of a typical shift of 1 eV) in 38 lines counted from another element's or from a metal's Fermi level. Our marks are 25% with nine right signs in ten for each of the first two groups, and 0.5 eV for the third. By those, the first misses. Without GeO₂'s values, whose miss led us to change Ge's PAW file, the first group was 0.29 eV (26.6%) off, and the first misses. 49 more measured values have no calculated one. A measured peak's assignment to a bonding is itself often inferred, and some were measured on another shell, as Ga's and Ge's 3d. Of the shifts in the first two groups, Ge's 5 were 0.70 eV (39%) off, too small. As a test of the frozen core, HSE06's shifts between gas molecules were set against all-electron ΔSCF in PySCF: Ge 2p was, on average over 4 shifts, 0.04 eV (1%) too large. In r²SCAN, a cell of twice the area moved six shifts in three clean stacks by up to 0.04 eV (4% of a shift of 1 eV), and a 4 × 4 mesh of k-points by up to 0.01. A shift between two layers includes this model's interface dipole. Its error can only be judged from the band offsets, which have the functional's own error too. In our DFT code's HSE06 its barrier for holes from Ge into amorphous GeO₂, as a mean over its interfaces, is 0.64 eV (16%) under the median of 3 laboratories' measurements, which span 0.9 eV.", "notes": ["A hole and its periodic images can pull an empty level under the filled ones, and the lowest state then has electrons in that level, which sudden photoemission need not put there. Where that happened or was likely, or the run didn't settle, the value is instead that of the state which direct minimisation reaches from the ground state's orbitals, with no empty bands, of which VASP warns. That is so in HSE06 and r²SCAN for Ge125, and in PBEsol for Ge124.", "No value is given where the hole pulls an empty level under the filled ones, and draws electrons into it, which sudden photoemission need not do. That is so in PBEsol for Ge125."], "conventions": "A shift is positive where the binding energy is higher, and counts from a layer's mean line in the clean stack: Ge 2p from that of the Ge. A mean line is that of the layer's regular inner atoms, with their mean initial state and the mean screening of up to three of them. A shift's initial-state part is that of the core's Kohn–Sham level in the ground state, and its final-state part is the rest, which comes from how the hole is screened. Each binding energy is calculated as a difference from the same line in a gas. A shift uses no measured value. The valence edge of Ge is its bulk's, at the layer's middle in the clean stack, in each functional's own bands, and a crystal's includes spin–orbit coupling. Its distance from this cell's last filled level is our DFT code's, with r²SCAN's for PBEsol. A measurement from the Fermi level is higher by that level's height over the edge. An IAO charge is an atom's charge in our DFT code's intrinsic atomic orbitals, in HSE06, without the hole. Atoms keep their numbers in the clean stack. A depth counts from the plane that divides two layers, which an interface's own atoms can lie on either side of. Both interfaces are Ge(001) under GeO₂.", "mean_lines": [{"line": "Ge 2p", "layer": "Ge", "inner_atoms": 65, "of_which_a_hole_counts_in_the_mean": 1, "shift_eV": "the zero", "Ge 2p binding energy from the valence edge of Ge, less that of gaseous GeH₄ from the vacuum, eV": {"HSE06": -7.53, "r²SCAN": -7.45, "PBEsol": -7.22}, "standard_deviation_of_their_initial_state_shifts_in_PBEsol_eV": 0.04, "slope_of_the_layer's_initial_state_shifts_along_z_in_PBEsol_eV_per_nm": -0.03, "part of the line that is screening by the other layers, in the continuum model, eV": 0.02}, {"line": "Ge 2p", "layer": "amorphous GeO₂", "inner_atoms": 11, "of_which_a_hole_counts_in_the_mean": 3, "shift_eV": {"HSE06": 2.38, "r²SCAN": 2.33, "PBEsol": 2.14}, "Ge 2p binding energy from the valence edge of Ge, less that of gaseous GeH₄ from the vacuum, eV": {"HSE06": -5.15, "r²SCAN": -5.12, "PBEsol": -5.09}, "standard_deviation_of_their_initial_state_shifts_in_PBEsol_eV": 0.16, "slope_of_the_layer's_initial_state_shifts_along_z_in_PBEsol_eV_per_nm": -0.06, "part of the line that is screening by the other layers, in the continuum model, eV": -0.22}], "atoms_with_a_hole": [{"atom": "Ge91", "place": "0.9 Å into the Ge from interface 1", "bonds_angstrom": {"H99": 1.51, "O165": 1.763, "Ge81": 2.432, "Ge88": 2.454}, "iao_charge": 0.62, "Ge 2p shift, eV": {"HSE06": 0.37, "r²SCAN": 0.38, "PBEsol": 0.31}, "parts_of_PBEsol's_shift_eV": {"initial_state": -0.18, "final_state": 0.49}}, {"atom": "Ge93", "place": "0.9 Å into the Ge from interface 1", "bonds_angstrom": {"H98": 1.528, "Ge87": 2.405, "Ge97": 2.437, "Ge82": 2.459}, "iao_charge": 0.02, "Ge 2p shift, eV": {"HSE06": -0.12, "r²SCAN": -0.12, "PBEsol": -0.14}, "parts_of_PBEsol's_shift_eV": {"initial_state": -0.28, "final_state": 0.14}}, {"atom": "Ge97", "place": "0.6 Å into the amorphous GeO₂ from interface 1", "bonds_angstrom": {"O134": 1.767, "O183": 1.776, "Ge93": 2.437, "Ge92": 2.459}, "iao_charge": 0.93, "Ge 2p shift, eV": {"HSE06": 0.94, "r²SCAN": 0.92, "PBEsol": 0.82}, "parts_of_PBEsol's_shift_eV": {"initial_state": 0.13, "final_state": 0.69}}, {"atom": "Ge114", "place": "4.9 Å into the amorphous GeO₂ from interface 1", "bonds_angstrom": {"O152": 1.72, "O138": 1.737, "O188": 1.741, "O189": 1.744}, "iao_charge": 1.67, "Ge 2p shift, eV": {"HSE06": 2.23, "r²SCAN": 2.2, "PBEsol": 1.99}, "parts_of_PBEsol's_shift_eV": {"initial_state": 0.05, "final_state": 1.94}}, {"atom": "Ge124", "place": "5.4 Å into the amorphous GeO₂ from interface 2", "bonds_angstrom": {"O172": 1.737, "O175": 1.743, "O151": 1.744, "O186": 1.765}, "iao_charge": 1.66, "Ge 2p shift, eV": {"HSE06": 2.34, "r²SCAN": 2.28, "PBEsol": 2.12}, "parts_of_PBEsol's_shift_eV": {"initial_state": 0.14, "final_state": 1.98}}, {"atom": "Ge125", "place": "4.8 Å into the amorphous GeO₂ from interface 2", "bonds_angstrom": {"O132": 1.755, "O193": 1.757, "O186": 1.765, "O136": 1.781}, "iao_charge": 1.65, "Ge 2p shift, eV": {"HSE06": 2.57, "r²SCAN": 2.51}}, {"atom": "Ge103", "place": "3.7 Å into the amorphous GeO₂ from interface 2", "bonds_angstrom": {"H104": 1.515, "O177": 1.734, "O152": 1.75, "O142": 1.769}, "iao_charge": 1.39, "Ge 2p shift, eV": {"HSE06": 1.93, "r²SCAN": 1.93, "PBEsol": 1.77}, "parts_of_PBEsol's_shift_eV": {"initial_state": -0.15, "final_state": 1.92}}, {"atom": "Ge120", "place": "1.5 Å into the amorphous GeO₂ from interface 2", "bonds_angstrom": {"O169": 1.731, "O180": 1.731, "O179": 1.744, "O171": 1.747}, "iao_charge": 1.67, "Ge 2p shift, eV": {"HSE06": 2.07, "r²SCAN": 2.01, "PBEsol": 1.8}, "parts_of_PBEsol's_shift_eV": {"initial_state": 0.13, "final_state": 1.67}}, {"atom": "Ge100", "place": "0.3 Å into the amorphous GeO₂ from interface 2", "bonds_angstrom": {"O176": 1.758, "O149": 1.759, "O160": 1.763, "Ge6": 2.418}, "iao_charge": 1.3, "Ge 2p shift, eV": {"HSE06": 1.34, "r²SCAN": 1.31, "PBEsol": 1.16}, "parts_of_PBEsol's_shift_eV": {"initial_state": 0.09, "final_state": 1.07}}, {"atom": "Ge3", "place": "1.3 Å into the Ge from interface 2", "bonds_angstrom": {"Ge11": 2.485, "Ge12": 2.49, "Ge4": 2.532, "Ge128": 2.588}, "iao_charge": -0.04, "Ge 2p shift, eV": {"HSE06": 0.25, "r²SCAN": 0.2, "PBEsol": 0.17}, "parts_of_PBEsol's_shift_eV": {"initial_state": 0.15, "final_state": 0.02}}, {"atom": "Ge7", "place": "1.7 Å into the Ge from interface 2", "bonds_angstrom": {"O174": 1.802, "Ge16": 2.417, "Ge111": 2.431, "Ge15": 2.436}, "iao_charge": 0.39, "Ge 2p shift, eV": {"HSE06": 0.51, "r²SCAN": 0.49, "PBEsol": 0.41}, "parts_of_PBEsol's_shift_eV": {"initial_state": 0.07, "final_state": 0.34}}, {"atom": "Ge42", "place": "8.4 Å into the Ge from interface 2", "bonds_angstrom": {"Ge36": 2.449, "Ge51": 2.453, "Ge50": 2.457, "Ge33": 2.458}, "iao_charge": 0.0, "Ge 2p shift, eV": {"HSE06": 0.0, "r²SCAN": 0.0, "PBEsol": 0.01}, "parts_of_PBEsol's_shift_eV": {"initial_state": 0.01, "final_state": 0.0}}], "agreement_of_the_functionals_on_those_shifts": {"margin": 0.1, "all methods": {"on_each_atom's_sign": {"agree": 11, "disagree": 0, "too_close_to_tell": 1}, "on_each_pair's_order": {"agree": 63, "disagree": 0, "too_close_to_tell": 3}}, "r²SCAN against HSE06": {"on_each_atom's_sign": {"agree": 11, "disagree": 0, "too_close_to_tell": 1}, "on_each_pair's_order": {"agree": 64, "disagree": 0, "too_close_to_tell": 2}, "mean_difference": -0.0267, "mean_absolute_difference_as_percent_of_the_mean_size": 2.3, "mean_absolute_difference_in_changes_between_atoms_as_percent_of_their_mean_size": 2.6}, "PBEsol against HSE06": {"on_each_atom's_sign": {"agree": 10, "disagree": 0, "too_close_to_tell": 1}, "on_each_pair's_order": {"agree": 53, "disagree": 0, "too_close_to_tell": 2}, "mean_difference": -0.131, "mean_absolute_difference_as_percent_of_the_mean_size": 12.1, "mean_absolute_difference_in_changes_between_atoms_as_percent_of_their_mean_size": 9.9}}, "PBEsol's initial-state shifts of all the Ge atoms, with no hole": [{"layer": "Ge", "bonded_to": "four Ge", "atoms": 81, "mean_eV": -0.02, "range_eV": [-0.24, 0.15]}, {"layer": "Ge", "bonded_to": "three Ge and one H", "atoms": 3, "mean_eV": -0.19, "range_eV": [-0.28, -0.14]}, {"layer": "Ge", "bonded_to": "three Ge and one O", "atoms": 4, "mean_eV": 0.07, "range_eV": [-0.07, 0.27]}, {"layer": "Ge", "bonded_to": "two Ge, one H and one O", "atoms": 1, "mean_eV": -0.18}, {"layer": "Ge", "bonded_to": "two Ge and two O", "atoms": 8, "mean_eV": 0.12, "range_eV": [0.02, 0.24]}, {"layer": "Ge", "bonded_to": "three O and one Ge", "atoms": 3, "mean_eV": 0.1, "range_eV": [-0.03, 0.23]}, {"layer": "amorphous GeO₂", "bonded_to": "three O and one H", "atoms": 1, "mean_eV": -0.15}, {"layer": "amorphous GeO₂", "bonded_to": "four O", "atoms": 23, "mean_eV": 0.2, "range_eV": [0.01, 0.53]}], "median minutes for one hole on 32 CPUs, with each functional starting from the last one's orbitals": {"PBEsol": 7.6, "r²SCAN": 10.4, "HSE06": 67.0}, "run_times": ["single points of the ground state in VASP, in PBEsol, then r²SCAN, then HSE06 (193 atoms): 6,441 s on 32 vCPUs (AMD EPYC).", "single points with a core hole in VASP, in PBEsol, then r²SCAN, then HSE06, 12 runs (193 atoms): 3,044 to 19,117 s each on 32 vCPUs (AMD EPYC, Intel Xeon).", "single points in VASP, with no result as it passed its time limit: 43,204 s on 32 vCPUs (AMD EPYC).", "single points with a core hole and no empty bands in VASP, from PBEsol's ground state, in PBEsol, then r²SCAN, then HSE06, 2 runs (193 atoms): 17,667 to 20,409 s each on 32 vCPUs (AMD EPYC).", "single points with a core hole and no empty bands in VASP, from PBEsol's ground state, in PBEsol (193 atoms): 688 s on 32 vCPUs (AMD EPYC)."]}